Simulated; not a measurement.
{"formula": "SrHg2O2Cl2", "space_group": "P2_1/c", "property": "point defect", "of": {"defect": "Li on Hg's site", "site": ["Hg", "4e", 0.397, 0.6696, 0.3658]}, "method": {"name": "HSE06 supercell at one k-point, with the atoms held where r²SCAN left them after a search in PBEsol, and corrected for its size", "program": "VASP 6.6.1, with our DFT code for the band gap and the permittivities, and pydefect 0.10.1 for the correction", "known_error": "Only two deep acceptors' levels were checked, which were 0.06 and 0.13 eV deeper than measured; it binds localised holes less deeply than our study in r²SCAN, by up to 2 eV in the widest gaps."}, "notes": ["This Li has no valence electron left to give once the defect's charge is −1, so at +1 the further holes are on the host's atoms. Only the nearest neighbours are listed, so longer bonds may be left out.", "The remaining notes are on the crystal's structure and ground state.", "The gap in r²SCAN is typically 20 to 30% too narrow, by our tests."], "caution": "Some of these results are doubtful; see the notes after them.", "structure": {"cell": {"a": 8.297, "b": 7.103, "c": 11.597, "beta": 122.32}, "sites": [["Sr", "4e", 0.1523, 0.1236, 0.3752], ["Hg", "4e", 0.233, 0.5629, 0.6051], ["Hg", "4e", 0.397, 0.6696, 0.3658], ["O", "4e", 0.1522, 0.6827, 0.7288], ["O", "4e", 0.3266, 0.0767, 0.9972], ["Cl", "4e", 0.0924, 0.1777, 0.6273], ["Cl", "4e", 0.4572, 0.6024, 0.1137]], "relaxed_in": "r²SCAN", "starting_structure": "a calculated one from the Materials Project"}, "values": {"host_band_gap_eV": 3.08, "stable_charges": null, "transition_levels": [{"charges": "+2/+1", "above_valence_band_eV": null, "below_conduction_band_eV": null}, {"charges": "+1/0", "above_valence_band_eV": null, "below_conduction_band_eV": null}, {"charges": "0/-1", "above_valence_band_eV": 0.96, "below_conduction_band_eV": 2.12}]}, "ground_state": {"method": "r²SCAN", "program": "our DFT code", "energy_above_hull_meV_per_atom": 0, "magnetic_order": "none"}, "notes_on_the_results": {"notes": ["Charges from +3 to −1 were calculated, in a supercell of 56 atoms whose images lie 10.9 Å apart. There, at one mean-value k-point, away from Γ, VASP relaxed 18 defect structures with PBEsol, and then, with r²SCAN, the best at each charge that the defect held. A relaxation stops, often at its first step in the second functional, once it is predicted to gain under 4 meV more in the first or 8 meV in the second, and that gain is counted. One that runs out of steps may have up to 50 meV left. The size correction (after Kumagai and Oba) uses a static permittivity of 9.7 to 10.9 by axis. Of two sites it is on the one that is lowest at a charge of −1, by 0.13 eV in PBEsol. Its other charges were started only there, and on another site its levels may differ.", "VASP then ran HSE06 on five of the defect's structures and on the perfect cell, with the atoms held. Those are the states that were stable in r²SCAN or might become so, and the hybrid hasn't tested any other charge. The valence-band top is the perfect cell's highest level, moved by r²SCAN's step from its k-point to the true top, and the gap of 3.1 eV is HSE06's by our DFT code. These values leave out spin–orbit coupling, which narrows the ground state's gap by 0.03 eV.", "The study in r²SCAN has these doubts. The closed shell at a charge of +1 came out unstable beside a stable open one, from whose structure it wasn't started. So a lower form or spin of it may have been missed, and its energy and levels aren't settled. By this method a hole also traps itself in the perfect crystal, by 0.36 eV, so no more than the rest of its depth binds it to the defect. The hybrid ran only on its structures, so a level beside a charge of +1 isn't settled here either.", "As the Fermi level rises through the gap, the defect's charge seems to go from +2 to +1, then 0, then −1. (+2/+1) isn't settled, and came out 0.87 eV above the valence-band top and 2.22 eV below the conduction-band bottom. (+1/0) isn't settled, and came out 0.87 eV above the valence-band top and 2.21 eV below the conduction-band bottom. (0/−1) lies 0.96 eV above the valence-band top and 2.12 eV below the conduction-band bottom.", "Counting from the valence-band top, the study from r²SCAN's energies, in the same gap, has (+2/0) unsettled at 0.47 eV; (0/−1) at 1.30 eV. That study's energy at a charge of 0 isn't plain r²SCAN's, whose self-interaction tends to spread a carrier. The trapped hole's energy is taken from its orbital, as calculated in the same structure without that carrier. Not all of that study's levels are settled.", "At a charge of −1, it has 3 O at 2.03 Å and 1 Cl at 2.81 Å, where Hg had 2 O at 2.08 Å, and lies 0.4 Å off the site. At a charge of 0, with one unpaired electron and 90% of the atoms' spin on one O, it has 3 O at 1.92 to 2.09 Å, where Hg had 2 O at 2.08 Å, and lies 0.6 Å off the site. At a charge of +1, it has 3 O at 1.91 to 1.98 Å and 2 Cl at 2.54 to 2.65 Å, where Hg had 2 O at 2.08 Å, and lies 0.6 Å off the site, and one O atom has moved 1.9 Å off its site, and two O have formed a bond of 1.51 Å. At a charge of +2, with one unpaired electron and 91% of the atoms' spin on two O, it has 3 O at 1.84 to 2.14 Å and 1 Cl at 2.41 Å, where Hg had 2 O at 2.08 Å, and lies 0.5 Å off the site, and one O atom has moved 2.0 Å off its site, and two O have formed a bond of 1.35 Å.", "At a charge of +2, HSE06 leaves a force of 1.3 eV/Å, net of any in the perfect cell, on an atom, so that state might gain up to some tenths of an eV by relaxing. With self-interaction taken out, the study in r²SCAN traps a hole 1.30 eV from the valence-band top, at a charge of 0. Methods can differ by half an eV or more on such a carrier, even on one structure.", "HSE06 often makes so wide a gap too narrow, by a few tenths of an eV or, in the widest, by over 2 eV, so levels may lie further from one edge or both than is given, and one just inside the true gap may be missed."]}, "run_times": {"this_property": ["Our DFT code, r²SCAN single point (28 atoms, 18 k-points): 21 s on 4 vCPUs (Intel Xeon).", "Our DFT code, HSE06 single point with band energies (28 atoms, 18 k-points, bands at 1 k-point): 3.6 min on 32 vCPUs (Intel Xeon).", "Our DFT code, r²SCAN single point with band energies (28 atoms, 36 k-points, bands at 4 k-points): 13 s on 16 vCPUs (AMD EPYC).", "Our DFT code, r²SCAN DFPT Γ-point phonons, permittivity and Born charges with their ground state (28 atoms, 36 k-points, further k-points of its own for the field's response): 4.4 min on 16 vCPUs (Intel Xeon).", "pydefect, finite-size charge corrections, 29 runs: 2 to 3 s each on 4 vCPUs, summing to 70 s.", "Its runs, timed or not, include those on the perfect crystal, and the semilocal search for the defect's structures."]}}